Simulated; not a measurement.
{"film": "phosphosilicate glass with one P to eight Si", "guest": "Ru", "charge": "+1", "method": "Plane-wave PAW DFT in our DFT code, at Γ, in fixed periodic cells with one added atom of the guest. Many starts were proposed by a learned potential, and r²SCAN found every structure here, with a cutoff of 330 eV, coarse grids and a held total spin. Energies are single points at those structures, with a free spin and the program's search for lower electronic states, in r²SCAN, r²SCAN+rVV10 and PBEsol at 570 eV, and in HSE06 and DD-PBE0 at 510 eV. (The cutoffs are smooth, and the program's warnings quote their upper ends, 10% higher.) Another method may prefer another site, spin or path than r²SCAN's. DD-PBE0 is PBE0 with 1/ε∞ of exact exchange, here 0.46. A full shell with a wide gap was tested for a magnetic state only in r²SCAN. There is no spin–orbit coupling, and no thermal or zero-point term. A cell's highest filled and lowest empty Kohn–Sham levels are given where they lie at the guest, shifted for its images, which can put them outside the gap.", "cells": "The film is modelled by 5 periodic cells, with no surface, which were chosen from 12 for a low energy and a wide gap. Each was built from chosen groups, with no dangling bond, by Wooten, Winer and Weaire's bond switching on our own rough springs, at a chosen 2.2 g/cm³, so its chemistry is assumed, and a deposited film has more defects. The learned potential PET-MAD-S 1.6 then relaxed each, with or without a brief anneal, and kept whichever of 50 or more local disturbances lowered it, and r²SCAN+rVV10 relaxed it to zero stress. This record uses 3 of them.", "check_against_measurements": "r²SCAN's barrier of Cu⁺ is twice a tracer's 0.5 eV in a CVD glass with 4% P (Gupta et al., Appl. Phys. Lett., 1992), whose prefactor is too low for a hop in the bulk. In the method's main check, which it missed, singly charged ions' barriers in SiO₂ and As₂Se₃ were about a quarter too low.", "known_errors": "Cells' barriers scatter by a median 21% of their mean. A missed chain leaves a barrier too high, and a missed site too low. Searched twice as hard from another seed, 11 barriers under 2.8 eV moved by a mean of 7% (37% at worst). Higher ones are usually too high: 11 moved by a mean of 12% (39% at worst), mostly downwards. The RPA, at r²SCAN's structures, differed from 113 full shells' barriers by a mean of 4%, and VASP's r²SCAN from 14 barriers by 1%. In cells four times as large, 9 barriers at charge +1 moved by a mean of 1.4%, and 3 other saddles weren't found again. Real films have rarer and deeper traps, and other defects, than a few small cells do.", "film_alone": {"atoms_in_a_cell": {"Si": 32, "P": 4, "O": 74}, "density_g_per_cm3": 2.31, "r²SCAN_permittivity_at_Γ_as_a_median_of_three_cells": {"static": 4.0, "optical": 2.19}, "gap_at_Γ_eV": {"r²SCAN": 6.0, "r²SCAN+rVV10": 5.88, "PBEsol": 5.3, "HSE06": 7.1, "DD-PBE0": 10.04}}, "definitions": "A cell's barrier is the highest top on the lowest chain of hops found that takes the guest from its lowest site to a site at least 10 Å away, and counts from the lowest site. The search, in r²SCAN, pulled the guest from the low sites in many directions, ran elastic bands between some of them, converged the saddles that mattered, and relaxed to both sides of each. The other methods were run only at the first site and r²SCAN's one or two highest tops, so they can miss their own highest. It's that atom's own barrier, with no field and no other defect. The charge is the whole cell's, and the barrier has no correction for its images. The film's strain energy is that of its atoms as they stand, with the guest taken away, over the untouched film. Its lasting change compares the last site with the first, each emptied and relaxed. Two of the film's atoms count as bonded up to 0.33 Å over their covalent radii's sum, unless both are Si, Ge, B or P and they share two or more N, O or C neighbours. A bond is listed as broken or made only if their distance also changes by over 0.5 Å, and a metal's contacts with metals, Si or Ge aren't listed.", "this_charge's_mean_energy_over_the_stablest_at_mid-gap_eV": {"r²SCAN": 0.11, "HSE06": 0.0}, "mean_barrier_eV": {"r²SCAN": 1.05, "r²SCAN+rVV10": 1.06, "PBEsol": 0.97, "HSE06": 1.03, "DD-PBE0": 1.08}, "methods_spread_percent_of_r²SCAN's": 10, "methods_agree_on_the_cells'_order": false, "rates": {"about": "log₁₀ of the rate a second of such a move, from each method's mean barrier, with an assumed prefactor of 10¹³ a second, no field, and the film and the charge unchanged. An error of 0.2 eV is 1.5 powers of ten at 400 °C.", "100 °C": {"r²SCAN": -1.2, "r²SCAN+rVV10": -1.3, "PBEsol": -0.1, "HSE06": -0.9, "DD-PBE0": -1.6, "r²SCAN's_slowest_and_fastest_cells": [-2.3, -0.4]}, "400 °C": {"r²SCAN": 5.1, "r²SCAN+rVV10": 5.1, "PBEsol": 5.7, "HSE06": 5.3, "DD-PBE0": 4.9, "r²SCAN's_slowest_and_fastest_cells": [4.5, 5.6]}}, "by_cell": {"cell 1": {"search": "196 pulls and 8 bands met 55 sites and 8 converged saddles, in 4,758 force calls, of which the last 3,767 gained little or nothing.", "barrier_eV": {"r²SCAN": 1.03, "r²SCAN+rVV10": 1.03, "PBEsol": 0.83, "HSE06": 1.0, "DD-PBE0": 1.08}, "r²SCAN": {"lowest_site": {"film's_bonds_changed": "none", "neighbours_Å": "O 2.18, O 2.42, O 2.67", "guest's_Bader_charge_e": 0.81, "cell's_moment_μB": 3.0, "guest's_Hirshfeld_moment_μB": 2.76, "highest_filled_level": {"over_the_film's_valence_edge_eV": 2.29, "share_on_the_guest": 0.89}, "lowest_empty_level": {"over_the_film's_valence_edge_eV": 3.99, "share_on_the_guest": 0.81}, "film's_strain_energy_eV": 0.38, "atoms_within_3.6_Å_of_the_guest_xyz": "O 0.54 2.00 -0.67; O -0.86 -2.12 0.78; O 2.42 -1.09 0.32; O -1.94 -0.19 2.04; O -1.49 -1.88 -1.65; O 2.02 0.87 1.95; Si -1.37 -1.71 2.29; Si -1.46 -2.99 -0.47; Si -2.92 0.96 1.46; O -0.85 0.12 -3.29; O -3.36 0.67 -0.09; Si 3.17 -0.15 1.44; O -2.04 2.32 1.63; P 0.53 3.01 -1.75"}, "highest_top": {"distance_from_the_lowest_site_Å": 1.7, "film's_bonds_changed_since_then": "none", "neighbours_Å": "O 2.09, O 2.10", "guest's_Bader_charge_e": 0.77, "cell's_moment_μB": 3.0, "guest's_Hirshfeld_moment_μB": 2.72, "highest_filled_level": {"over_the_film's_valence_edge_eV": 1.73, "share_on_the_guest": 0.93}, "lowest_empty_level": {"over_the_film's_valence_edge_eV": 3.28, "share_on_the_guest": 0.8}, "film's_strain_energy_eV": 0.66, "atoms_within_3.6_Å_of_the_guest_xyz": "O 2.05 0.32 -0.18; O -1.91 -0.82 0.31; O -0.90 -0.35 2.70; Si -2.25 -0.26 1.83; O 1.38 2.20 1.45; Si -2.27 -1.65 -1.06; O 1.65 -1.17 -2.34; Si 2.63 -0.07 -1.68; Si 2.67 1.34 0.98; O -2.27 -0.52 -2.21; O -1.17 -2.78 -1.38; O -2.71 1.26 1.59"}, "hops": [{"top_eV": 1.03, "neighbours_at_the_top_Å": "O 2.09, O 2.10", "next_site_eV": 0.41, "neighbours_there_Å": "O 2.24, O 2.27, O 2.48, O 2.59", "guest_moves_Å": 3.5, "film's_largest_move_Å": 0.4, "lesser_sites_passed": 1}, {"top_eV": 0.58, "neighbours_at_the_top_Å": "O 2.40, O 2.47, O 2.53", "next_site_eV": 0.32, "neighbours_there_Å": "O 2.15, O 2.38, O 2.45", "guest_moves_Å": 4.4, "film's_largest_move_Å": 0.4, "lesser_sites_passed": 3}, {"top_eV": 0.59, "neighbours_at_the_top_Å": "O 2.10, O 2.17", "next_site_eV": 0.21, "neighbours_there_Å": "O 2.14, O 2.14, O 2.40, O 2.62", "guest_moves_Å": 3.5, "film's_largest_move_Å": 0.4, "lesser_sites_passed": 1}, {"top_eV": 0.84, "neighbours_at_the_top_Å": "O 2.05, O 2.16", "next_site_eV": 0.0, "neighbours_there_Å": "O 2.18, O 2.42, O 2.67", "guest_moves_Å": 4.2, "film's_largest_move_Å": 0.5}], "film's_bonds_changed_at_the_end": "none", "lasting_change_in_the_film_eV": 0.0}}, "cell 2": {"search": "235 pulls and 9 bands met 67 sites and 29 converged saddles, in 6,771 force calls, of which the last 3,623 gained little or nothing.", "barrier_eV": {"r²SCAN": 1.13, "r²SCAN+rVV10": 1.15, "PBEsol": 1.05, "HSE06": 1.12, "DD-PBE0": 1.18}, "r²SCAN": {"lowest_site": {"film's_bonds_changed": "none", "neighbours_Å": "O 2.18, O 2.27, O 2.61", "guest's_Bader_charge_e": 0.8, "cell's_moment_μB": 3.0, "guest's_Hirshfeld_moment_μB": 2.76, "highest_filled_level": {"over_the_film's_valence_edge_eV": 2.34, "share_on_the_guest": 0.86}, "lowest_empty_level": {"over_the_film's_valence_edge_eV": 3.85, "share_on_the_guest": 0.87}, "film's_strain_energy_eV": 0.35, "atoms_within_3.6_Å_of_the_guest_xyz": "O -1.40 -0.28 -1.65; O 1.03 0.49 1.96; O -2.06 -1.20 1.05; O -1.18 2.49 -0.33; O -0.71 -2.76 -0.57; O 0.72 2.12 -2.14; Si 0.19 -0.10 3.28; Si -2.14 -2.54 0.15; Si -2.60 -0.07 2.09; Si -0.75 2.70 -1.89; O -2.89 1.27 1.26; O -1.37 0.17 3.12; Si 2.58 1.09 2.00; P -2.21 0.40 -2.69"}, "highest_top": {"distance_from_the_lowest_site_Å": 4.8, "film's_bonds_changed_since_then": "none", "neighbours_Å": "O 2.40, O 2.40, O 2.50, O 2.50", "guest's_Bader_charge_e": 0.8, "cell's_moment_μB": 3.0, "guest's_Hirshfeld_moment_μB": 2.77, "highest_filled_level": {"over_the_film's_valence_edge_eV": 1.54, "share_on_the_guest": 0.87}, "lowest_empty_level": {"over_the_film's_valence_edge_eV": 3.06, "share_on_the_guest": 0.89}, "film's_strain_energy_eV": 0.42, "atoms_within_3.6_Å_of_the_guest_xyz": "O 0.39 0.44 -2.32; O 2.24 -0.23 -0.83; O -2.36 -0.44 0.69; O -0.57 -2.33 0.71; Si 1.92 0.94 -1.95; Si -2.12 -2.03 0.30; O 0.38 1.86 2.52; O 2.04 -2.56 0.36; Si 3.04 -1.33 0.07; O -2.16 1.66 1.93; P -2.55 0.17 2.16; O 2.15 2.31 -1.12; O -2.26 -2.15 -1.30; Si 0.74 -3.35 0.88"}, "hops": [{"top_eV": 1.13, "neighbours_at_the_top_Å": "O 2.40, O 2.40, O 2.50, O 2.50", "next_site_eV": 0.83, "neighbours_there_Å": "O 2.21, O 2.33, O 2.51, O 2.62", "guest_moves_Å": 6.2, "film's_largest_move_Å": 0.1, "lesser_sites_passed": 4}, {"top_eV": 0.95, "neighbours_at_the_top_Å": "O 2.36, O 2.37", "next_site_eV": 0.66, "neighbours_there_Å": "O 2.31, O 2.31, O 2.51", "guest_moves_Å": 2.1, "film's_largest_move_Å": 0.4}, {"top_eV": 1.11, "neighbours_at_the_top_Å": "O 2.07, O 2.26, O 2.46, Si 2.52", "next_site_eV": 0.41, "neighbours_there_Å": "O 2.17, O 2.26, O 2.54, O 2.55, O 2.71", "guest_moves_Å": 3.5, "film's_largest_move_Å": 0.6, "lesser_sites_passed": 1}], "film's_bonds_changed_at_the_end": "none", "lasting_change_in_the_film_eV": 0.0}}, "cell 3": {"search": "163 pulls and 10 bands met 49 sites and 13 converged saddles, in 5,016 force calls, of which the last 3,784 gained little or nothing.", "barrier_eV": {"r²SCAN": 0.99, "r²SCAN+rVV10": 1.0, "PBEsol": 1.02, "HSE06": 0.96, "DD-PBE0": 0.99}, "r²SCAN": {"lowest_site": {"film's_bonds_changed": "none", "neighbours_Å": "O 2.12, O 2.26, O 2.68, O 2.68", "guest's_Bader_charge_e": 0.8, "cell's_moment_μB": 3.0, "guest's_Hirshfeld_moment_μB": 2.74, "highest_filled_level": {"over_the_film's_valence_edge_eV": 2.39, "share_on_the_guest": 0.88}, "lowest_empty_level": {"over_the_film's_valence_edge_eV": 3.93, "share_on_the_guest": 0.8}, "film's_strain_energy_eV": 0.35, "atoms_within_3.6_Å_of_the_guest_xyz": "O -0.34 0.12 2.09; O 0.14 -0.42 -2.21; O 0.29 2.63 0.43; O 2.14 1.01 -1.27; O -0.84 -2.78 0.41; Si 1.27 0.75 -2.63; O -2.92 -1.21 0.85; P -0.42 -0.95 3.11; O -2.26 2.39 -0.13; Si -1.15 -1.16 -2.96; O -2.55 -0.91 -2.17; Si -2.11 -2.50 1.37; Si -1.17 3.33 0.58"}, "highest_top": {"distance_from_the_lowest_site_Å": 9.9, "film's_bonds_changed_since_then": "none", "neighbours_Å": "O 2.09, O 2.17, O 2.69", "guest's_Bader_charge_e": 0.77, "cell's_moment_μB": 3.0, "guest's_Hirshfeld_moment_μB": 2.69, "highest_filled_level": {"over_the_film's_valence_edge_eV": 2.07, "share_on_the_guest": 0.89}, "lowest_empty_level": {"over_the_film's_valence_edge_eV": 3.51, "share_on_the_guest": 0.8}, "film's_strain_energy_eV": 0.8, "atoms_within_3.6_Å_of_the_guest_xyz": "O 1.02 1.52 -1.01; O -0.91 -0.90 1.75; Si -1.71 0.56 1.86; O -2.54 0.73 0.50; P 1.25 0.88 -2.33; O -0.08 0.23 -2.85; O -0.80 1.86 2.07; O 2.10 -2.06 -0.30; O 2.25 -0.29 -2.32; Si -0.02 -1.81 2.79; O 1.31 -2.34 2.08; O 1.73 1.91 2.49"}, "hops": [{"top_eV": 0.72, "neighbours_at_the_top_Å": "O 2.06, O 2.15, O 2.55", "next_site_eV": 0.43, "neighbours_there_Å": "O 2.24, O 2.33, O 2.37", "guest_moves_Å": 4.0, "film's_largest_move_Å": 0.3, "lesser_sites_passed": 1}, {"top_eV": 0.95, "neighbours_at_the_top_Å": "O 2.28, O 2.42", "next_site_eV": 0.06, "neighbours_there_Å": "O 2.24, O 2.30", "guest_moves_Å": 3.7, "film's_largest_move_Å": 1.1, "lesser_sites_passed": 1}, {"top_eV": 0.35, "neighbours_at_the_top_Å": "O 2.17, O 2.29, O 2.71", "next_site_eV": 0.08, "neighbours_there_Å": "O 2.17, O 2.25", "guest_moves_Å": 2.3, "film's_largest_move_Å": 1.0, "lesser_sites_passed": 1}, {"top_eV": 0.99, "neighbours_at_the_top_Å": "O 2.09, O 2.17, O 2.69", "next_site_eV": 0.32, "neighbours_there_Å": "O 2.24, O 2.39, O 2.50, O 2.57, O 2.65, O 2.72", "guest_moves_Å": 3.6, "film's_largest_move_Å": 0.4}], "film's_bonds_changed_at_the_end": "none", "lasting_change_in_the_film_eV": 0.0}}}, "run_times": ["further relaxations at one charge, in r²SCAN at the searches' cutoff, in our DFT code, 3 runs (111 atoms): 182 to 206 s each on one H200.", "a stretch of the search for hops, in r²SCAN at the searches' cutoff, in our DFT code, 3 runs (111 atoms): 2,122 to 2,999 s each on one H200.", "bands that could complete a lower chain, in r²SCAN at the searches' cutoff, in our DFT code (111 atoms): 55 s on one H100.", "single points in r²SCAN, with the search for lower states, in our DFT code, 8 runs (110 to 111 atoms): 121 to 1,197 s each on 8 vCPUs (AMD EPYC, Intel Xeon).", "single points in r²SCAN, then r²SCAN+rVV10, then PBEsol, with the search for lower states, in our DFT code, 9 runs (111 atoms): 213 to 733 s each on 8 vCPUs (AMD EPYC, Intel Xeon).", "single points in HSE06, then DD-PBE0, with the search for lower states, in our DFT code, 9 runs (111 atoms): 48 to 71 s each on one H200.", "relaxations of the film with the guest taken out, in r²SCAN at the searches' cutoff, in our DFT code, 3 runs (110 atoms): 194 to 345 s each on 4 vCPUs (AMD EPYC, Intel Xeon)."]}